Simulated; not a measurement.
{"formula": "C13H11BrO2S", "space_group": "P-1", "property": "spin–orbit splittings at the band edges", "method": {"name": "r²SCAN with spin–orbit coupling", "program": "dft", "known_error": "In our tests on 11 semiconductors with no atom heavier than tellurium, r²SCAN's split-off energies were typically 5% under the measured ones (in Carrier and Wei, arXiv:cond-mat/0403409), while its gaps are usually too narrow, and its spin splittings have had only one test against measurement (Sakano et al., arXiv:1205.3005)."}, "notes": ["The bands, and so the gap, were made self-consistent with spin–orbit coupling, with no atom moved.", "The crystal has an inversion, which with time reversal keeps every level twofold, so no band's spins are split.", "Coordinates of k are in the reciprocal axes of the conventional cell.", "The remaining notes are on the crystal's structure and ground state.", "In a crystal of molecules, the gap in r²SCAN+rVV10 was typically 35 to 45% narrower than by G₀W₀ in our tests."], "values": {"r²SCAN_gap_without_the_coupling_eV": 3.25, "r²SCAN_gap_with_the_coupling_eV": 3.25, "valence_top_at": "near k = (−0.21, 0.33, 0.08)", "conduction_bottom_at": "zone-boundary point k = (0.5, 0.5, 0)", "valence_spin_splitting_meV": 0, "valence_spin_splitting_coefficient_α_eV_Å": 0, "conduction_spin_splitting_meV": 0, "conduction_spin_splitting_coefficient_α_eV_Å": 0}, "structure": {"cell": {"a": 6.518, "b": 9.44, "c": 10.713, "alpha": 69.14, "beta": 76.58, "gamma": 73.04}, "sites": [["C", "2i", 0.0203, 0.3782, 0.394], ["C", "2i", 0.0368, 0.1333, 0.568], ["C", "2i", 0.143, 0.242, 0.4707], ["C", "2i", 0.1876, 0.8369, 0.4144], ["C", "2i", 0.2047, 0.5917, 0.5902], ["C", "2i", 0.2366, 0.7323, 0.8254], ["C", "2i", 0.2617, 0.8824, 0.0892], ["C", "2i", 0.3092, 0.701, 0.4934], ["C", "2i", 0.3101, 0.2818, 0.9458], ["C", "2i", 0.33, 0.8033, -0.0067], ["C", "2i", 0.3748, 0.2034, 0.8503], ["C", "2i", 0.4098, 0.8765, 0.1657], ["C", "2i", 0.4551, 0.2798, 0.024], ["H", "2i", 0.1322, 0.027, 0.6285], ["H", "2i", 0.0891, 0.7525, 0.7843], ["H", "2i", 0.0953, 0.9482, 0.1011], ["H", "2i", 0.1425, 0.3441, 0.961], ["H", "2i", 0.2964, 0.4855, 0.6534], ["H", "2i", 0.2962, 0.6073, 0.8728], ["H", "2i", 0.3181, 0.2164, 0.4557], ["H", "2i", 0.2624, 0.2013, 0.7909], ["H", "2i", 0.36, 0.7786, 0.7451], ["H", "2i", 0.3996, 0.3407, 0.0985], ["H", "2i", 0.4843, 0.6807, 0.479], ["O", "2i", 0.1762, 0.8138, 0.9226], ["O", "2i", 0.4838, 0.0238, 0.6617], ["S", "2i", 0.3188, 0.9803, 0.2879], ["Br", "2i", 0.1635, 0.5294, 0.2632]], "relaxed_in": "r²SCAN+rVV10", "starting_structure": "a measured one from the Crystallography Open Database"}, "ground_state": {"method": "r²SCAN+rVV10", "program": "dft", "energy_above_hull_meV_per_atom": 250, "magnetic_order": "none"}, "notes_on_the_results": {"notes": ["Without the coupling, neither edge is a threefold level that lies clear of the other bands, so no split-off energy is given.", "The remaining notes are on the crystal's structure and ground state.", "Its volume ends 6% smaller than in the measured structure from which it began. The calculation leaves out thermal and zero-point expansion."]}, "run_times": {"this_property": ["r²SCAN single point, 2 runs (56 atoms): 4 s (18 k-points) and 33 s (72 k-points) on 16 vCPUs.", "r²SCAN single point with band energies, 3 runs (56 atoms, 18 k-points): from 8 s (bands at 15 k-points) to 47 s (bands at 105 k-points) on 16 vCPUs (Intel Xeon), summing to 77 s.", "r²SCAN+SOC single point with band energies (56 atoms, 18 k-points, with a search for the band edges over many further k-points): 32 s on 16 vCPUs (Intel Xeon).", "Together these used 39 vCPU-minutes."]}}